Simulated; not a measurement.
{"material": "Pnma Ru₄Si₃(010) on Pnma NiGe(001)", "family": "joints between two conductors", "design": {"substrate": "NiGe", "film": "Ru4Si3", "fit": 1}, "method": "One abrupt interface between two stoichiometric slabs in vacuum, at 0 K, with the film strained to the substrate. Indices are on the axes of each space group's standard setting. Each crystal was relaxed beforehand in r²SCAN+rVV10 in VASP. The learned potential PET-MAD ranked its faces and endings, and with D3 chose the arrangement, and but for magnetic metals and some other magnets set the film's thinning and inner displacements and each slab's far face, which DFT holds as they are. r²SCAN+rVV10 in our DFT code (PAW, 480 eV, dipole correction) relaxed up to 6 Å on each side of the interface, and the same atoms of each slab alone, for up to three pairs of endings. The values are those of the pair with the highest work of separation less the cost of its two cuts, which is the potential's less what the bare slabs gain in DFT.", "check_against_measurements": {"summary": "The works were compared with published values for 30 pairs. The 6 pairs of solid elements, whose values rest on estimated surface energies, were 0.27 J/m² off (root mean square), but the 24 of a metal on a carbide, nitride or boride, mostly measured as liquid drops and then raised by 28% (the median by which the solid metals' calculated surface energies exceed their liquids' measured surface tensions), were 1.3 J/m² too high on average, and their differences hardly beat predicting none (1.15 against 1.26 J/m²). The work functions of 41 faces, nearly all of elements, were 0.31 eV off, and 0.11 eV too low on average. Works between other compounds, and the distance, are unchecked. About a fifth of the library was added after this comparison: most of its magnets, ordered alloys and semimetals, every crystal of over 24 atoms, and those with Pr, Nd or a noble gas.", "properties": {"work of separation": {"bar": "missed, with an error in a change of 1.18 J/m², against a bar of 0.45 and 1.44 for predicting no change", "least_change_taken_as_resolved": "1.45 J/m²"}, "contact potential": {"bar": "missed, with an error in a change of 0.41 eV, against a bar of 0.30 and 0.82 for predicting no change", "least_change_taken_as_resolved": "0.45 eV"}}}, "warnings": ["Only those faces of Ru₄Si₃ that have small cells were tried, so it may have one of lower energy.", "Nothing tests how far the two crystals would react in time, or whether this interface could be grown. Other faces, endings or oxygen contents can give very different values."], "substrate": {"formula": "NiGe", "space_group": "Pnma", "lattice_lengths_A": [5.315, 3.426, 5.777], "face": "(001)", "cells_in_the_ending": 1, "outer_planes_before_relaxing": "Ge, Ni at 0.6 Å, Ni at 1.3 Å, Ge at 1.9 Å", "on_the_relaxed_bare_face": "each element's outermost atom lies at a depth of 0.0 Å for Ge and 0.8 Å for Ni", "bare_work_function_eV": 4.53}, "film": {"formula": "Ru4Si3", "space_group": "Pnma", "lattice_lengths_A": [5.172, 4.007, 17.111], "face": "(010)", "cells_in_the_ending": 1, "outer_planes_before_relaxing": "Ru₈Si₆, Ru₈Si₆ at 2.0 Å", "on_the_relaxed_bare_face": "each element's outermost atom lies at a depth of 0.0 Å for Si and 0.1 Å for Ru", "note": "The lattice lengths are the unstrained crystal's, and the bare levels the strained film's.", "bare_work_function_eV": 4.85}, "fit": "1 cell of Ru₄Si₃(010) on 5 of NiGe(001), with [100] along [100], in 91.0 Å² and 164 atoms; the film is strained by +2.8% and +0.1% in the plane and −1.0% along its normal", "values": {"work_of_separation_J_per_m2": 2.99, "shortest_distance_across_A": 2.3, "contact_potential_eV": 0.32}, "standard_errors": {}, "definitions": {"work_of_separation_J_per_m2": "The energy to part the interface into two relaxed slabs, with the film still strained.", "shortest_distance_across_A": "The shortest distance between an atom of the substrate and one of the film.", "contact_potential_eV": "The film's work function less the substrate's, on the bare faces that join."}, "search": ["the learned potential PET-MAD, with D3's dispersion, relaxed 32 placings, and has a work of separation of 3.24 J/m² for this one", "NiGe ends, before relaxing and in one cell of its face, in Ge, Ni at 0.6 Å, Ni at 1.3 Å, Ge at 1.9 Å", "Ru₄Si₃ ends, before relaxing and in one cell of its face, in Ru₈Si₆, Ru₈Si₆ at 2.0 Å"], "other_endings": [], "bonding": "shortest distance across 2.30 Å (Si–Ni, the film's atom first); contacts within 1.17 times their covalent radii and 0.7 Å of both atoms' shortest: Si–Ni 4.4 per nm² at 2.30–2.51 Å, Si–Ge 4.4 per nm² at 2.38–2.63 Å, Ru–Ge 11.0 per nm² at 2.40–2.70 Å, Ru–Ni 15.4 per nm² at 2.67–3.10 Å", "structure": {"cell_A": [[0.0, 5.315, 0.0], [-17.129, 0.0, 0.0], [0.0, 0.0, 35.84]], "symbols": "Ge Ni Ni Ge Ge Ni Ni Ge Ge Ni Ni Ge Ge Ni Ni Ge Ge Ni Ni Ge Ge Ni Ni Ge Ge Ni Ni Ge Ge Ni Ni Ge Ge Ni Ni Ge Ge Ni Ni Ge Ge Ni Ni Ge Ge Ni Ni Ge Ge Ni Ni Ge Ge Ni Ni Ge Ge Ni Ni Ge Ge Ni Ni Ge Ge Ni Ni Ge Ge Ni Ni Ge Ge Ni Ni Ge Ge Ni Ni Ge Ru Ru Ru Ru Ru Ru Ru Ru Si Si Si Si Si Si Ru Ru Ru Ru Ru Ru Ru Ru Si Si Si Si Si Si Ru Ru Ru Ru Ru Ru Ru Ru Si Si Si Si Si Si Ru Ru Ru Ru Ru Ru Ru Ru Si Si Si Si Si Si Ru Ru Ru Ru Ru Ru Ru Ru Si Si Si Si Si Si Ru Ru Ru Ru Ru Ru Ru Ru Si Si Si Si Si Si", "substrate_atoms": 80, "positions_from_the_learned_potential_A": [[-12.84, 1.62, 6.94], [-11.13, 0.12, 7.49], [-11.13, 2.71, 8.07], [-12.84, 4.29, 8.59], [-11.13, 1.05, 9.7], [-12.85, 2.65, 10.27], [-12.84, 5.28, 10.92], [-11.13, 3.68, 11.55], [-12.85, 1.65, 12.54], [-11.15, 0.05, 13.18], [-11.14, 2.7, 13.81], [-12.85, 4.32, 14.44], [-11.17, 1.06, 15.47], [-12.91, 2.71, 16.07], [-12.85, 0.15, 16.83], [-11.05, 3.73, 17.05], [-9.42, 1.62, 6.94], [-7.71, 0.12, 7.49], [-7.7, 2.71, 8.07], [-9.42, 4.29, 8.59], [-7.7, 1.05, 9.7], [-9.42, 2.65, 10.27], [-9.42, 5.28, 10.92], [-7.71, 3.68, 11.55], [-9.42, 1.63, 12.54], [-7.69, 0.03, 13.16], [-7.71, 2.65, 13.81], [-9.42, 4.32, 14.4], [-7.69, 0.94, 15.46], [-9.42, 2.59, 15.92], [-9.43, 0.08, 16.76], [-7.76, 3.63, 17.07], [-5.99, 1.62, 6.94], [-4.28, 0.12, 7.49], [-4.28, 2.71, 8.07], [-5.99, 4.29, 8.59], [-4.28, 1.05, 9.7], [-5.99, 2.65, 10.27], [-5.99, 5.28, 10.92], [-4.28, 3.68, 11.55], [-5.99, 1.63, 12.54], [-4.28, 0.01, 13.18], [-4.27, 2.63, 13.83], [-5.99, 4.26, 14.42], [-4.25, 0.94, 15.5], [-6.04, 2.51, 15.93], [-5.93, 5.18, 16.75], [-4.32, 3.43, 17.05], [-2.56, 1.62, 6.94], [-0.85, 0.12, 7.49], [-0.85, 2.71, 8.07], [-2.57, 4.29, 8.59], [-0.85, 1.05, 9.7], [-2.57, 2.65, 10.27], [-2.57, 5.28, 10.92], [-0.86, 3.68, 11.55], [-2.57, 1.63, 12.53], [-0.86, 0.04, 13.15], [-0.85, 2.68, 13.79], [-2.56, 4.27, 14.4], [-0.87, 1.01, 15.4], [-2.52, 2.56, 15.95], [-2.5, 5.17, 16.77], [-0.8, 3.6, 17.12], [-16.27, 1.62, 6.94], [-14.56, 0.12, 7.49], [-14.56, 2.71, 8.07], [-16.27, 4.29, 8.59], [-14.56, 1.05, 9.7], [-16.27, 2.65, 10.27], [-16.27, 5.28, 10.92], [-14.56, 3.68, 11.55], [-16.27, 1.64, 12.53], [-14.56, 0.05, 13.18], [-14.57, 2.71, 13.81], [-16.28, 4.34, 14.42], [-14.56, 1.04, 15.47], [-16.21, 2.64, 15.98], [-16.38, 0.16, 16.76], [-14.62, 3.97, 17.07], [-6.37, 3.05, 28.74], [-11.32, 0.39, 28.74], [-13.75, 2.21, 28.78], [-3.93, 4.86, 28.78], [-1.53, 1.36, 28.84], [-16.15, 4.02, 28.83], [-8.57, 1.23, 28.65], [-9.11, 3.89, 28.65], [-11.31, 2.9, 28.9], [-6.37, 0.24, 28.9], [-3.94, 2.22, 28.86], [-13.74, 4.88, 28.86], [-16.16, 1.35, 28.73], [-1.52, 4.01, 28.73], [-2.73, 3.08, 26.85], [-14.95, 0.43, 26.85], [-12.58, 4.01, 26.84], [-5.11, 1.35, 26.84], [-7.4, 4.9, 26.83], [-10.28, 2.25, 26.83], [-0.52, 4.96, 26.75], [-0.03, 2.31, 26.75], [-14.92, 3.22, 26.93], [-2.76, 0.56, 26.94], [-5.12, 3.93, 26.89], [-12.56, 1.28, 26.89], [-9.94, 5.12, 26.81], [-7.74, 2.46, 26.81], [-6.37, 3.06, 24.87], [-11.31, 0.41, 24.87], [-13.67, 2.16, 24.89], [-4.01, 4.81, 24.89], [-1.75, 1.3, 24.87], [-15.93, 3.97, 24.86], [-8.59, 1.26, 24.85], [-9.1, 3.92, 24.85], [-11.38, 3.07, 24.86], [-6.31, 0.41, 24.86], [-4.0, 2.27, 24.87], [-13.69, 4.94, 24.87], [-16.35, 1.08, 24.84], [-1.34, 3.73, 24.84], [-2.78, 3.17, 22.85], [-14.96, 0.43, 22.87], [-12.58, 4.02, 22.89], [-5.07, 1.39, 22.86], [-7.36, 4.91, 22.88], [-10.37, 2.22, 22.88], [-0.53, 4.95, 22.89], [-0.02, 2.27, 22.9], [-14.89, 3.12, 22.89], [-2.77, 0.53, 22.87], [-5.1, 4.01, 22.9], [-12.57, 1.18, 22.95], [-9.9, 5.1, 22.89], [-7.84, 2.53, 22.94], [-6.33, 3.2, 20.9], [-11.35, 0.36, 20.82], [-13.62, 2.1, 20.99], [-3.99, 4.96, 20.81], [-1.7, 1.37, 20.88], [-15.98, 3.87, 20.88], [-8.61, 1.26, 21.08], [-9.11, 3.87, 20.91], [-11.29, 2.89, 20.76], [-6.31, 0.56, 20.91], [-3.98, 2.34, 20.8], [-13.69, 4.83, 20.9], [-16.32, 1.03, 20.94], [-1.38, 3.75, 20.95], [-2.7, 3.19, 18.86], [-14.86, 0.32, 18.96], [-12.64, 3.75, 18.88], [-5.2, 1.56, 18.83], [-7.56, 5.16, 18.94], [-10.1, 2.08, 18.78], [-0.51, 4.94, 19.08], [-17.1, 2.11, 18.85], [-14.89, 2.73, 19.12], [-2.77, 0.76, 18.86], [-5.34, 4.34, 19.02], [-12.54, 1.27, 18.85], [-9.99, 4.98, 19.04], [-7.65, 2.29, 19.17]], "relaxed_positions_A": [[-12.84, 1.62, 6.94], [-11.13, 0.12, 7.49], [-11.13, 2.71, 8.07], [-12.84, 4.29, 8.59], [-11.13, 1.05, 9.7], [-12.85, 2.65, 10.27], [-12.84, 5.28, 10.92], [-11.13, 3.68, 11.55], [-12.85, 1.65, 12.54], [-11.16, 0.04, 13.19], [-11.15, 2.7, 13.83], [-12.87, 4.34, 14.47], [-11.16, 1.07, 15.51], [-12.93, 2.71, 16.11], [-12.86, 0.13, 16.82], [-11.03, 3.75, 17.1], [-9.42, 1.62, 6.94], [-7.71, 0.12, 7.49], [-7.7, 2.71, 8.07], [-9.42, 4.29, 8.59], [-7.7, 1.05, 9.7], [-9.42, 2.65, 10.27], [-9.42, 5.28, 10.92], [-7.71, 3.68, 11.55], [-9.44, 1.64, 12.54], [-7.71, 0.03, 13.16], [-7.72, 2.66, 13.8], [-9.44, 4.34, 14.43], [-7.68, 0.95, 15.46], [-9.41, 2.6, 15.92], [-9.4, 0.1, 16.8], [-7.74, 3.65, 17.07], [-5.99, 1.62, 6.94], [-4.28, 0.12, 7.49], [-4.28, 2.71, 8.07], [-5.99, 4.29, 8.59], [-4.28, 1.05, 9.7], [-5.99, 2.65, 10.27], [-5.99, 5.28, 10.92], [-4.28, 3.68, 11.55], [-6.0, 1.64, 12.54], [-4.27, 0.02, 13.16], [-4.28, 2.64, 13.81], [-5.99, 4.3, 14.41], [-4.26, 0.94, 15.47], [-6.04, 2.54, 15.87], [-5.88, 5.17, 16.76], [-4.33, 3.35, 17.08], [-2.56, 1.62, 6.94], [-0.85, 0.12, 7.49], [-0.85, 2.71, 8.07], [-2.57, 4.29, 8.59], [-0.85, 1.05, 9.7], [-2.57, 2.65, 10.27], [-2.57, 5.28, 10.92], [-0.86, 3.68, 11.55], [-2.57, 1.65, 12.52], [-0.87, 0.04, 13.14], [-0.84, 2.68, 13.79], [-2.56, 4.28, 14.4], [-0.89, 1.01, 15.41], [-2.54, 2.57, 15.93], [-2.55, 5.15, 16.76], [-0.81, 3.59, 17.14], [-16.27, 1.62, 6.94], [-14.56, 0.12, 7.49], [-14.56, 2.71, 8.07], [-16.27, 4.29, 8.59], [-14.56, 1.05, 9.7], [-16.27, 2.65, 10.27], [-16.27, 5.28, 10.92], [-14.56, 3.68, 11.55], [-16.26, 1.65, 12.53], [-14.56, 0.04, 13.17], [-14.56, 2.71, 13.81], [-16.29, 4.35, 14.44], [-14.58, 1.04, 15.47], [-16.22, 2.64, 15.97], [-16.41, 0.17, 16.78], [-14.66, 3.98, 17.11], [-6.35, 3.05, 28.77], [-11.3, 0.39, 28.77], [-13.73, 2.21, 28.8], [-3.91, 4.86, 28.81], [-1.51, 1.36, 28.86], [-16.13, 4.02, 28.86], [-8.55, 1.23, 28.67], [-9.09, 3.88, 28.67], [-11.29, 2.9, 28.92], [-6.35, 0.24, 28.92], [-3.92, 2.22, 28.88], [-13.72, 4.88, 28.88], [-16.14, 1.35, 28.76], [-1.5, 4.01, 28.76], [-2.71, 3.08, 26.87], [-14.93, 0.43, 26.87], [-12.56, 4.0, 26.86], [-5.09, 1.34, 26.86], [-7.38, 4.9, 26.85], [-10.26, 2.24, 26.85], [-0.5, 4.96, 26.78], [-0.01, 2.31, 26.78], [-14.9, 3.22, 26.95], [-2.74, 0.56, 26.96], [-5.1, 3.93, 26.92], [-12.54, 1.28, 26.92], [-9.92, 5.12, 26.83], [-7.72, 2.46, 26.83], [-6.35, 3.06, 24.89], [-11.29, 0.41, 24.89], [-13.65, 2.16, 24.91], [-3.99, 4.81, 24.91], [-1.73, 1.3, 24.89], [-15.91, 3.96, 24.88], [-8.57, 1.26, 24.87], [-9.08, 3.91, 24.88], [-11.36, 3.07, 24.88], [-6.29, 0.4, 24.88], [-3.98, 2.27, 24.89], [-13.67, 4.94, 24.89], [-16.33, 1.08, 24.87], [-1.32, 3.73, 24.86], [-2.74, 3.16, 22.88], [-14.95, 0.44, 22.89], [-12.59, 4.01, 22.93], [-5.02, 1.37, 22.89], [-7.32, 4.9, 22.92], [-10.37, 2.21, 22.89], [-0.52, 4.93, 22.9], [0.01, 2.26, 22.92], [-14.85, 3.09, 22.91], [-2.76, 0.49, 22.9], [-5.07, 3.95, 22.92], [-12.56, 1.14, 22.97], [-9.84, 5.14, 22.91], [-7.87, 2.57, 22.96], [-6.31, 3.19, 20.94], [-11.35, 0.33, 20.85], [-13.56, 2.12, 21.01], [-3.97, 4.93, 20.87], [-1.71, 1.35, 20.91], [-15.93, 3.89, 20.92], [-8.56, 1.26, 21.07], [-9.08, 3.89, 20.95], [-11.28, 2.95, 20.79], [-6.28, 0.53, 20.96], [-3.97, 2.36, 20.86], [-13.65, 4.85, 20.92], [-16.36, 0.98, 20.97], [-1.31, 3.69, 20.96], [-2.69, 3.16, 18.9], [-14.86, 0.32, 19.0], [-12.68, 3.74, 18.88], [-5.16, 1.53, 18.9], [-7.47, 5.15, 18.96], [-10.13, 2.11, 18.82], [-0.51, 4.95, 19.09], [-17.08, 2.13, 18.9], [-14.88, 2.72, 19.16], [-2.76, 0.74, 18.87], [-5.28, 4.31, 19.04], [-12.51, 1.24, 18.85], [-9.89, 5.05, 19.08], [-7.64, 2.29, 19.14]], "largest_force_eV_per_A": 0.055}, "run_times": ["structure search with the learned potential PET-MAD and D3 (164 atoms): 281 s on 16 vCPUs (Intel Xeon).", "r²SCAN+rVV10 relaxation of a slab in our DFT code, 3 runs (80 to 164 atoms): 247 to 968 s each on 16 vCPUs (Intel Xeon).", "r²SCAN+rVV10 single point of a slab in our DFT code, 3 runs (80 to 164 atoms): 120 to 282 s each on 16 vCPUs (Intel Xeon)."]}